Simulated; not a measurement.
{"formula": "Ag2ZrSn", "space_group": "P4/mmm", "property": "optical response and colour of a metal", "method": {"name": "r²SCAN", "program": "dft", "known_error": "In our tests on 21 metals, its reflectance near 633 nm missed the measured one by 4 percentage points in the median, but by 19 to 28 in copper, TiN and AuAl₂, and in an earlier test by 38 in VN."}, "notes": ["The spectrum is that of independent particles, without local fields or spin–orbit coupling. The free electrons' damping isn't calculated, but taken as 0.1 eV. The transitions between bands are smeared by 0.1 eV, and their lifetimes, which would smooth peaks and dips, are left out.", "A reflectance is a flat surface's at normal incidence, and the colour is that of its mirror reflection in daylight. They and ε are means over polarisations. The film is free-standing and has that mean ε, and the sunlight is AM1.5G. The sphere is far smaller than the wavelength, and a value for a range is a mean over photon energy. The dip is the lowest clear local minimum from 390 to 750 nm, and its place is only rough.", "r²SCAN puts the filled d bands of Ag too high, so any transitions from them begin too low, in a true metal by some tenths of an eV.", "The lowest plasmon is taken as the first energy at which ε₁ rises through zero with an ε₂ under 2, or under 5 if that zero is sharp. The strongest peak of energy loss can lie far higher. Over 8 eV ε₁ often grazes zero, so the plasmon can be many eV wide, and another zero could have counted. Its energy hasn't been tested against measurement."], "values": {"unscreened_plasma_energy_of_free_electrons_eV": 3.96, "least_unscreened_plasma_energy_over_polarisations_eV": 2.74, "polarisation_of_plasmon_and_onset": "across c", "lowest_plasmon_eV": 12.84, "interband_onset_eV": null, "reflectance_percent": {"450 nm": 45, "550 nm": 44, "633 nm": 44, "650 nm": 44}, "permittivity_at_633_nm": {"ε1": 6.1, "ε2": 14}, "dip_in_reflectance": {"wavelength_nm": 560, "reflectance_percent": 44}, "interband_ε2": {"0.5 eV": 50, "0.75 eV": 28, "1 eV": 21, "1.25 eV": 16, "1.5 eV": 13, "2 eV": 14, "3 eV": 16, "5 eV": 6.8}, "colour_CIELAB": {"L*": 72, "a*": 0, "b*": -1, "C*": 1}, "sunlight_absorbed_by_an_opaque_piece_percent": 49, "daylight_through_a_10_nm_film_percent": 29, "width_of_hyperbolic_range_eV": 0.0, "absorption_of_a_small_sphere_in_water_um2_per_um3": {"400 to 700 nm": 13, "700 to 1350 nm": 7.6}, "mean_interband_ε2_from_800_to_2500_nm": 23}, "structure": {"cell": {"a": 4.147, "c": 4.659}, "sites": [["Ag", "2e", 0, 0.5, 0.5], ["Zr", "1a", 0, 0, 0], ["Sn", "1c", 0.5, 0.5, 0]], "relaxed_in": "r²SCAN", "starting_structure": "a calculated one from the Alexandria database"}, "ground_state": {"method": "r²SCAN", "program": "dft", "energy_above_hull_meV_per_atom": 98, "magnetic_order": "none"}, "notes_on_the_results": {"notes": ["The free electrons' plasma energy is 3.96 eV (4.4 across c and 2.7 along c). The plasmon is given for light polarised across c, where the crystal conducts best. That polarisation's ε₁ first rises through zero at 1.56 eV, but with an ε₂ of 13 that is too damped to count as a plasmon. The lowest zero that is sharp, or has little loss, is the plasmon at 12.84 eV.", "Up to 8 eV, the mean ε₂ of the transitions between bands has local peaks of 17 at 2.4 eV and 9.1 at 5.6 eV. For light polarised across c, the ε₂ of the transitions between bands is already over 1 at 0.3 eV, the lowest energy that is looked at, so no onset is given. A clear window, in which it stays under 1 just above the plasmon, is looked for only where the plasmon lies under 5 eV.", "The absorption of a small sphere of it in water has no strong, clear peak between 0.5 and 5 eV, but rises to 74 μm² per μm³ by 5 eV. The sphere's plasmon needs ε₁ near −3.5 and a small ε₂.", "From 0.53 eV to 1.55 eV, ε₁ is negative for one polarisation and positive for another, and that is the widest of several such stretches. But to count as hyperbolic it has to be larger in size than ε₂ in both, and no such range is 0.05 eV wide. Within that stretch it comes nearest at 0.84 eV, where ε is −28 + 30i across c and 14 + 21i along c."]}, "run_times": {"this_property": ["r²SCAN single point with independent-particle optics (4 atoms, 720 k-points, 180-point k-mesh for the optics, 63 bands, k·p interpolation between the k-points): 26 s on 4 vCPUs (AMD EPYC)."]}}